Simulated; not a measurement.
{"formula": "Sr4Mn3Ge3O15", "space_group": "P6_3/m", "property": "band gap", "method": {"name": "HSE06, without phonons or spin–orbit coupling", "program": "dft", "known_error": "In our tests HSE06 and r²SCAN disagreed on which magnets are half-metals, as on Co₂MnSi and Co₂FeSi, and we have no test of one spin's gap against measurement."}, "notes": ["HSE06 exaggerates a metal's splitting of the spins, and can make a half-metal of one that really has no such gap, or no moments.", "The calculation keeps the crystal's symmetry, so it could miss a gap that needs orbitals or charges to order, or atoms to pair.", "The remaining notes are on the crystal's structure and ground state.", "r²SCAN+U can choose the wrong magnetic order, or give one to a crystal that really has none."], "caution": "The crystal's structure or ground state is in some doubt; see the notes after the results.", "structure": {"cell": {"a": 11.278, "c": 6.086}, "sites": [["Sr", "2c", "1/3", "2/3", 0.25], ["Sr", "6h", 0.115, 0.2782, 0.25], ["Mn", "6g", 0.5, 0, 0], ["Ge", "6h", 0.4076, 0.2225, 0.25], ["O", "6h", 0.0727, 0.6175, 0.25], ["O", "6h", 0.2271, 0.1373, 0.25], ["O", "6h", 0.4335, 0.0798, 0.25], ["O", "12i", 0.162, 0.4757, 0.506]], "relaxed_in": "r²SCAN+U (U = 1.7 eV on Mn)", "starting_structure": "a measured one from the Crystallography Open Database"}, "values": {"band_gap_eV": 0.0, "gap_of_one_spin_eV": 5.22, "sizes_of_the_largest_moments_within_atomic_spheres_μB": {"Mn": 3.2}}, "ground_state": {"method": "r²SCAN+U", "program": "dft", "energy_above_hull_meV_per_atom": 0, "band_gap_eV": 0.0, "magnetic_order": "ferromagnetic"}, "notes_on_the_results": {"notes": ["It is a half-metal in HSE06: the minority spin has a gap of 5.22 eV, with the Fermi level about 2.1 eV above the gap's lower edge.", "In r²SCAN+U it is a half-metal too.", "The remaining notes are on the crystal's structure and ground state.", "The ground state's Fermi level lies about 0.5 eV above a gap of about 0.6 eV, with 4 electrons between them for every 50 atoms, and about 0.3 eV below a gap of about 0.9 eV, with 2 holes between them for every 50 atoms.", "The crystal comes out as a metal with its U, which suits insulators: a U favours moments, and an order of charges or orbitals that would open a gap can be missed."]}, "run_times": {"this_property": ["HSE06 single point with band energies, 2 runs (50 atoms, 16 k-points, bands at 5 k-points, spin-polarised): 12 to 14 min each on 32 vCPUs (AMD EPYC).", "PBEsol+U single point, 2 runs (50 atoms, 12 k-points, spin-polarised): 40 to 51 s each on 4 vCPUs (Intel Xeon).", "PBEsol+U search for the lowest filling of the orbitals (50 atoms, 12 k-points, spin-polarised, light settings): 24 s on 4 vCPUs (AMD EPYC 9R45).", "Together these used 14 vCPU-hours."]}}